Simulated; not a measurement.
{"property": "binding energies and charge levels of a defect pair", "host": "α-quartz SiO₂", "formula": "SiO2", "space_group": "P3_221", "defect": "As on a site of Si next to Zr on a site of Si", "symbol": "As_Si–Zr_Si", "method": "The defects' values and the gaps are calculated by DFT, and not measured. The main ones are the hybrid HSE06's, with PBE0's and r²SCAN's beside them where those were obtained. The program is the DFT code, a plane-wave PAW code, at 420 eV, with one mean-value k-point in each supercell. In every functional the cell is held at r²SCAN's lattice, and the host's sites and the distances between them are r²SCAN's. At each charge r²SCAN relaxed many starts in the small cell (sites, bonds made or broken, spins and random moves), and the best of those in the main cell. HSE06 then relaxed the best few at the charges that might be stable, with further starts where a carrier might settle on one atom. PBE0, whose gap is wider, relaxed HSE06's lowest states again. Charged cells have Kumagai and Oba's correction (Phys. Rev. B 89, 195205), by our own code, with the static permittivity. Band edges are the perfect crystal's in the same functional, a hybrid's from a coarse mesh plus r²SCAN's change to a fine one, and they aren't shifted to the measured gap. As a check of the size, r²SCAN's lowest structures were relaxed again in the large cell. There is no spin–orbit coupling, dispersion term or vibrational energy. Each run's spin is collinear and fixed. Open shells with no net spin were tried only on dangling bonds in a covalent crystal, or where some moments had turned over by themselves. Holes on separate anions were mostly tried only with parallel spins, so their net spin is undecided.", "known_error": "Against 60 measured levels of pairs, most of them in Si and none a deep one in an oxide, this method's HSE06 missed by 0.09 eV on average and by at most 0.42, so close levels or spins may be in the wrong order, and 14 of the 60 came out metastable or at or beyond a band's edge. Against 18 measured binding energies HSE06 missed by 0.21 eV on average and by at most 0.74, nearly always binding too strongly. Other functionals' values weren't checked against measurements. Levels in wide-gap oxides and nitrides are probably less sure, since they move with the share of exact exchange. The large cell moved about 95% of r²SCAN's levels and bindings by 0.09 eV or less, though it tends to move a layered host's further. Searching 61 defects again, with three times the random moves, found a lower state in HSE06 for 5 of them, by 0.2 to 0.5 eV, and at 7 of 183 stable charges.", "definitions": "The two parts are nearest neighbours of their kinds of site, and an interstitial lies beside its partner or on an atom beside it. A binding energy is the separate parts' energy less the pair's, so it's positive where they attract. At a fixed charge the parts share it in the cheapest way that their counted states allow, which may leave a hole (h⁺) or an electron (e⁻) to the crystal. At a given Fermi level each has its own stable charge, and electrons come and go at that level. A neutral defect is the lowest of its neutral state and its charged ones with their carriers given to the crystal, at the band's edge or self-trapped. Each charge has the lowest sites, shape and spin that were found for it, so a level may join states on unlike sites. Levels are thermodynamic. Stable charges, structures and unlabelled values are HSE06's. A level at or just beyond an edge is of a localised state, and may lie inside the real gap, above all where HSE06's is too narrow. Another functional's values are for the same charges, from its own valence band, and may lie outside its own gap. They're left out where no such state was obtained in it, or its lowest isn't counted. A state isn't counted if a carrier has over 30% of its weight spread on the far half of the atoms, so shallow, hydrogen-like levels are missing, and such a donor or acceptor shows as charged across the gap. Nor is one in which the host breaks down at an extreme charge, by joining its anions with more holes than the parts bring or by further atoms leaving their sites, though most that have a milder charge's shape do count, as do most pairs with v_O at +2. Such states weren't searched in full. A state's energy is its cell's less the perfect cell's, with its electrons exchanged at the valence band's top and no reservoir for its atoms. Its nearest atoms are in Å from its middle. An atom's moment is the spin in its share of the cell, which can be a neighbour's dangling bond's. A small v is a vacancy.", "notes_with_values_in_HSE06_unless_they_name_another_method": ["Some of these results are doubtful; see the notes after them."], "band_gap_eV": {"HSE06": 7.78, "PBE0": 8.55, "r2SCAN": 6.6}, "binding_energies": {"at_fixed_charge": [{"reaction": "As_Si(+1) + Zr_Si(0) → As_Si–Zr_Si(+1)", "binding_eV": {"HSE06": 0.25, "PBE0": 0.25, "r2SCAN": 0.25, "r2SCAN_in_the_large_cell": 0.24}}, {"reaction": "As_Si(-1) + Zr_Si(0) → As_Si–Zr_Si(-1)", "binding_eV": {"HSE06": 0.99, "PBE0": 1.0, "r2SCAN": 1.02, "r2SCAN_in_the_large_cell": 1.06}}], "by_fermi_level_in_HSE06": [{"fermi_level": "the valence band's top", "reaction": "As_Si(+1) + Zr_Si(0) → As_Si–Zr_Si(+1)", "binding_eV": {"HSE06": 0.25}}, {"fermi_level": "mid-gap", "reaction": "As_Si(+1) + Zr_Si(0) → As_Si–Zr_Si(+1)", "binding_eV": {"HSE06": 0.25}}, {"fermi_level": "the conduction band's bottom", "reaction": "As_Si(-1) + Zr_Si(-1) → As_Si–Zr_Si(-1) + e⁻", "binding_eV": {"HSE06": 0.71}}], "between_neutral_defects_in_HSE06": {"binding_eV": {"HSE06": 0.36}, "with_their_carriers_in_the_crystal": []}}, "stable_charges_in_HSE06": [1, -1], "charge_transition_levels": [{"transition": "(+1/-1)", "above_valence_band_eV": {"HSE06": 4.02, "PBE0": 4.41, "r2SCAN": 3.08, "r2SCAN_in_the_large_cell": 3.06}, "below_conduction_band_in_HSE06_eV": 3.76}], "levels_of_metastable_charges_between": [{"transition": "(+1/0)", "above_valence_band_eV": {"HSE06": 4.34, "r2SCAN": 3.31}, "below_conduction_band_in_HSE06_eV": 3.45}, {"transition": "(0/-1)", "above_valence_band_eV": {"HSE06": 3.7, "r2SCAN": 2.85}, "below_conduction_band_in_HSE06_eV": 4.08}], "parts_alone": {"As_Si": {"stable_charges_in_HSE06": [1, -1], "charge_transition_levels": [{"transition": "(+1/-1)", "above_valence_band_eV": {"HSE06": 4.39, "PBE0": 4.78, "r2SCAN": 3.46, "r2SCAN_in_the_large_cell": 3.47}, "below_conduction_band_in_HSE06_eV": 3.39}], "levels_of_metastable_charges_between": [{"transition": "(+1/0)", "above_valence_band_eV": {"HSE06": 4.45, "PBE0": 4.84, "r2SCAN": 3.43, "r2SCAN_in_the_large_cell": 3.41}, "below_conduction_band_in_HSE06_eV": 3.34}, {"transition": "(0/-1)", "above_valence_band_eV": {"HSE06": 4.33, "PBE0": 4.72, "r2SCAN": 3.5, "r2SCAN_in_the_large_cell": 3.53}, "below_conduction_band_in_HSE06_eV": 3.45}]}, "Zr_Si": {"stable_charges_in_HSE06": [0, -1], "charge_transition_levels": [{"transition": "(0/-1)", "above_valence_band_eV": {"HSE06": 7.5, "PBE0": 7.9, "r2SCAN": 6.55, "r2SCAN_in_the_large_cell": 6.57}, "below_conduction_band_in_HSE06_eV": 0.28}]}}, "states": [{"method": "HSE06", "charge": 1, "stable_for_fermi_levels_eV": [0.0, 4.02], "net_spin_μB": 0, "structure": "One As lies on a 4-fold site of Si, with 4 O at 1.64 to 1.67 Å. One Zr lies on a 4-fold site of Si, with 4 O at 1.90 to 2.01 Å. Those two atoms are 3.41 Å apart.", "energy_eV": {"HSE06": -7768.518}, "of_which_Kumagai_Oba_correction_eV": 0.549, "nearest_atoms": ["As 0.88 -1.08 0.98", "Zr -0.88 1.08 -0.98", "O 0.33 0.38 0.46", "O 2.45 -0.86 1.50", "O -0.10 -1.66 2.21", "O 0.85 -2.16 -0.29", "O -1.91 2.45 -0.15", "O -1.94 -0.35 -1.66", "O 0.33 1.70 -2.32"], "next_state_found": {"method": "HSE06", "higher_by_eV": {"HSE06": 0.05}, "net_spin_μB": 0, "structure": "One As lies on a 4-fold site of Si, with 4 O at 1.64 to 1.68 Å. One Zr lies on a 4-fold site of Si, with 4 O at 1.90 to 2.00 Å. Those two atoms are 3.40 Å apart."}}, {"method": "HSE06", "charge": 0, "stable_for_fermi_levels_eV": null, "net_spin_μB": 1, "structure": "One As lies 0.53 Å from a 4-fold site of Si, with 4 O at 1.71 to 1.86 Å. One Zr lies 0.31 Å from a 4-fold site of Si, with 5 O at 1.93 to 2.85 Å. Those two atoms are 3.25 Å apart. Its largest moments, in μB, are 0.43 on As, 0.23 on O and 0.18 on O.", "energy_eV": {"HSE06": -7764.181}, "of_which_Kumagai_Oba_correction_eV": 0}, {"method": "HSE06", "charge": -1, "stable_for_fermi_levels_eV": [4.02, 7.78], "net_spin_μB": 0, "structure": "One O lies between the sites, with 1 Si at 1.59 Å and 1 As at 1.82 Å. One As lies 0.81 Å from a 4-fold site of Si, with 4 O at 1.76 to 2.21 Å. One Zr lies 0.58 Å from a 4-fold site of Si, with 5 O at 1.94 to 2.29 Å. A 2-fold site of O is empty, 1.04 Å from the O, 1.06 Å from the As and 3.61 Å from the Zr.", "energy_eV": {"HSE06": -7760.481}, "of_which_Kumagai_Oba_correction_eV": 0.13, "nearest_atoms": ["O -1.19 1.25 0.19", "As 0.27 0.28 0.68", "Zr 1.17 -2.37 -0.82", "Si -1.55 1.68 -1.30", "O 0.01 -0.78 -0.70", "O -0.64 -0.79 1.85", "O 2.10 -3.62 0.34", "O 2.38 -2.06 -2.32", "O 0.13 -3.77 -1.84", "O 2.00 -1.09 0.87", "O -2.42 3.02 -0.93"], "next_state_found": {"method": "HSE06", "higher_by_eV": {"HSE06": 0.31}, "net_spin_μB": 0, "structure": "One O lies between the sites, with 2 Si at 1.60 to 1.61 Å. One O lies between the sites, with 2 Si at 1.60 Å. One As lies 0.52 Å from a 4-fold site of Si, with 3 O at 1.73 to 1.82 Å. One Zr lies 0.54 Å from a 4-fold site of Si, with 5 O at 1.94 to 2.23 Å. One O lies between the sites, with 1 Si at 1.59 Å and 1 Zr at 2.23 Å. A 2-fold site of O is empty, 1.21 Å from the O, 3.32 Å from the O and 3.70 Å from the As. A 2-fold site of O is empty, 1.59 Å from the O, 1.00 Å from the O and 6.19 Å from the As. A 2-fold site of O is empty, 3.49 Å from the O, 5.71 Å from the O and 1.45 Å from the As."}}], "search": {"charges_tried": [-3, -2, -1, 0, 1], "r2SCAN_relaxations_in_the_small_cell": 188, "r2SCAN_relaxations_in_the_main_cell": 27, "HSE06_relaxations": 14}, "host_crystal": {"lattice": "relaxed in r²SCAN", "primitive_cell_Å": ["4.9208 0.0000 0.0000", "-2.4604 4.2615 0.0000", "0.0000 0.0000 5.4165"], "atoms_Å": ["Si 2.3079 0.0000 3.6110", "Si -1.1539 1.9987 1.8055", "Si 1.3064 2.2628 0.0000", "O -1.0889 3.1153 2.9720", "O 0.3069 1.7608 1.1665", "O 0.7820 3.6469 4.7775", "O 3.2424 0.6146 2.4444", "O 1.3715 1.1462 4.2499", "O 2.7673 2.5007 0.6389"], "static_permittivity_in_r2SCAN_xx_yy_zz": [4.4, 4.4, 4.6], "supercells": {"small": {"atoms": 72, "nearest_image_Å": 10.1}, "main": {"atoms": 144, "nearest_image_Å": 13, "matrix": [[-2, 1, 0], [-2, -3, 0], [2, 1, 2]], "k_point": [0.23, -0.23, -0.25]}, "large": {"atoms": 288, "nearest_image_Å": 16.9}}}, "notes_on_the_results": {"notes_with_values_in_HSE06_unless_they_name_another_method": ["As_Si–Zr_Si(-1) has more of the host's atoms off their sites than at +1, so its further carriers may be held by the rearranged host as much as by the defect.", "Zr_Si(-2) has a state in which atoms of the host have left their sites to take the further electrons, which isn't counted. It would lie under the more positive charges for a Fermi level above 7.19 eV."]}, "run_times": ["search of many r²SCAN relaxations, four at a time, in the small cell, 8 runs (72 atoms): 389 to 1,165 s each on 16 vCPUs (AMD EPYC).", "r²SCAN relaxation, in the main cell, 28 runs: 29 to 203 s each on 8 vCPUs (AMD EPYC, Intel Xeon).", "HSE06 band edges, in the primitive cell (9 atoms): 14 s on 32 vCPUs (AMD EPYC).", "r²SCAN band edges, in the primitive cell, 2 runs (9 atoms): 5 to 16 s each on 32 vCPUs (AMD EPYC).", "HSE06 relaxation, in the main cell, 15 runs: 5 to 14 s each on one H100.", "r²SCAN relaxation, in the large cell: 27 s on 32 vCPUs (AMD EPYC).", "r²SCAN relaxation, in the large cell, 2 runs: 6 s each on one H100.", "PBE0 relaxation, in the main cell, 3 runs: 5 to 6 s each on one H100.", "PBE0 band edges, in the primitive cell (9 atoms): 12 s on 32 vCPUs (AMD EPYC)."]}